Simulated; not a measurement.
{"formula": "BiCuOSe", "space_group": "P4/nmm", "property": "an insulator's optical gap, which is its quasiparticle gap less the exciton's binding", "method": {"name": "G₀W₀ with the Wannier–Mott model, starting from the crystal as relaxed in r²SCAN", "program": "dft", "as_run": ["Optical gap by G₀W₀, with the Wannier–Mott model in place of the Bethe–Salpeter equation, in the DFT code, from r²SCAN's states on its structure from r²SCAN. Spin–orbit coupling, phonons and the ions' screening are left out."], "by_quantity": ["optical gap: G₀W₀ and the Wannier–Mott model, for the lowest exciton, which may be dark or indirect; estimated for the indirect exciton, with the direct one at 1.12 eV, and with the binding by the Wannier–Mott model"], "in_general": "The lowest singlet exciton's binding energy is taken off G₀W₀'s gap from r²SCAN. Spin–orbit coupling, phonons and the ions' screening are left out. The result missed 45 measured optical gaps above 3 eV by 0.4 eV on average, against HSE06's 0.8. It averaged 0.3 eV too low above 5 eV. Those tests extrapolated the basis, where this calculation takes the DFT code's correction for it, and their errors needn't hold where compact d or f levels form a band edge. The DFT code calculates the quasiparticle levels and solves the equation. Our own scripts extrapolate both in k-points, apply the DFT code's correction for the incomplete basis, subtract the binding from the gap, and use the Wannier–Mott formula for an exciton that is too wide.", "caveats": ["No parameter was fitted to measurement, but r²SCAN is G₀W₀'s usual start here because it came nearest to measured gaps in tests, which may have included this crystal."]}, "notes": ["Optical gap by G₀W₀, with the Wannier–Mott model in place of the Bethe–Salpeter equation, in the DFT code, from r²SCAN's states on its structure from r²SCAN. Spin–orbit coupling, phonons and the ions' screening are left out."], "caution": "Some of these results are doubtful; see the notes after them.", "structure": {"origin_choice": 2, "cell": {"a": 3.916, "c": 9.035}, "sites": [["Bi", "2c", 0.25, 0.25, 0.3612], ["Cu", "2a", 0.75, 0.25, 0], ["O", "2b", 0.75, 0.25, 0.5], ["Se", "2c", 0.25, 0.25, 0.8276]], "relaxed_in": "r²SCAN", "starting_structure": "a calculated one from the Materials Project"}, "values": {"optical_gap_by_G₀W₀_and_the_Wannier–Mott_model_in_eV": "1.05 (estimated for the indirect exciton, with the direct one at 1.12 eV, and with the binding by the Wannier–Mott model)", "energy_of_the_lowest_direct_exciton_by_G₀W₀_and_the_Wannier–Mott_model_in_eV": 1.12, "excess_of_the_least_direct_gap_over_the_band_gap_by_G₀W₀_before_the_exciton_in_eV": 0.07, "binding_energy_of_the_exciton_that_the_optical_gap_counts_in_eV": "0.01 (by the Wannier–Mott model)", "band_gap_by_G₀W₀_before_the_exciton_in_eV": 1.06, "is_found_to_have_a_dark_or_weak_lowest_exciton_with_no_bright_line_within_0.4_eV_(counted_as_no_if_its_brightness_isn't_calculated)": false}, "notes_on_the_results": {"notes": ["Band gap by G₀W₀: 1.06 eV, indirect, from a point near k = (0.19, 0.17, 0.01) to Z. The least direct gap is 1.13 eV, at Z. Here k is in the reciprocal axes of the conventional cell.", "The bands' curvature at r²SCAN's least direct gap suggests an exciton with a radius of 51 Å, too wide for the equation's k-meshes, so the equation wasn't tried. The Wannier–Mott model stands in, with r²SCAN's masses and an electronic permittivity of 13.00 by perturbation theory. It gives a binding energy of 0.01 eV. The exciton's brightness isn't calculated.", "Optical gap: 1.05 eV, with a numerical error of about 0.25 eV. That error's share from the basis isn't measured for this crystal, but is taken as 40% of G₀W₀'s correction for it, and at least 0.25 eV. The optical gap is an estimate of the indirect exciton's energy. Only the direct exciton is calculated, which lies at 1.12 eV, and the indirect one is taken to be bound as strongly. Light makes an indirect exciton only with a phonon, so absorption begins weakly.", "The compact d levels of Cu converge very slowly with the basis in GW, so where they form a band edge, the gap rests on the DFT code's correction for that basis, and may be off by a few tenths of an eV. Spin–orbit coupling narrows r²SCAN's gap by 0.35 eV, which isn't included."], "on_the_method": {"caveats": ["The bands' curvature at r²SCAN's least direct gap suggests an exciton with a radius of 51 Å, too wide for the equation's k-meshes, so the equation wasn't tried. The Wannier–Mott model stands in, with r²SCAN's masses and an electronic permittivity of 13.00 by perturbation theory. It gives a binding energy of 0.01 eV.", "The optical gap is an estimate of the indirect exciton's energy.", "The compact d levels of Cu converge very slowly with the basis in GW, so where they form a band edge, the gap rests on the DFT code's correction for that basis, and may be off by a few tenths of an eV."], "uncertainty_of_the_calculation": {"optical gap": "0.25 eV"}}}, "run_times": {"this_calculation": ["G₀W₀@r²SCAN quasiparticle energies with their ground state (8 atoms, 36 k-points, 371 bands, 100 eV screening cutoff): 25 s on 4 vCPUs (AMD EPYC).", "G₀W₀@r²SCAN quasiparticle energies with their ground state (8 atoms, 128 k-points, 371 bands, 100 eV screening cutoff): 20 s on 16 vCPUs (AMD EPYC).", "G₀W₀@r²SCAN quasiparticle energies without the basis correction, with their ground state (8 atoms, 128 k-points, 371 bands, 100 eV screening cutoff): 32 s on 16 vCPUs (AMD EPYC).", "G₀W₀@r²SCAN quasiparticle energies with the basis correction, with their ground state (8 atoms, 128 k-points, 256 bands, 100 eV screening cutoff): 35 s on 16 vCPUs (AMD EPYC).", "r²SCAN single point with band energies, 5 runs (8 atoms): from 6 s (192 k-points, bands at 25 k-points) to 9 s (192 k-points, bands at 1 k-point) on 4 vCPUs (AMD EPYC), summing to 37 s.", "r²SCAN DFPT permittivity and Born charges with their ground state (8 atoms, 576 k-points, 1,792-point non-uniform k-mesh for the field's response in a reduced basis): 3.7 min on 16 vCPUs (AMD EPYC).", "r²SCAN+SOC single point with band energies (8 atoms, 100 k-points, with a search for the band edges over many further k-points): 18 s on 16 vCPUs (AMD EPYC).", "r²SCAN+SOC single point with band energies (8 atoms, 100 k-points, bands at 9 k-points): 13 s on 4 vCPUs (AMD EPYC).", "Together these used 93 vCPU-minutes."]}}